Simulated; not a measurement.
{"formula": "AmB4O8", "space_group": "C2/c", "property": "electric field gradients and quadrupole couplings", "method": {"name": "r²SCAN", "program": "dft", "known_error": "In our tests on 74 crystals, none a known magnet or with a U, 83 quadrupole couplings lay typically 10% from the measured ones, but small ones can be far off, and in four salts with nearly degenerate d orbitals Fe's Mössbauer splittings were mostly 1.6 to 3 times too large."}, "notes": ["The gradients are for atoms at rest. Vzz is the tensor's principal value of largest size. A coupling is the size of eQVzz/h, for the isotope's tabulated quadrupole moment Q (Stone, IAEA, INDC(NDS)-0833, 2021). A site's number counts its element's sites in the structure's order.", "Spin–orbit coupling is left out, which can move the gradients at and beside Am. In our tests it moved some heavy elements' by next to nothing, and Bi's in Bi₂Se₃ by over half.", "The gradients are those of the magnetic state, whose order, uneven filling of the orbitals or slight distortion can give a site a gradient or an asymmetry that the structure's symmetry forbids. Where it makes a site's atoms differ, the largest is given. An NQR line leaves out the hyperfine field of that order, which would split it.", "The remaining notes are on the crystal's structure and ground state.", "Nearly all the compounds of Am from which the hull is built are copies of like elements' compounds, so a missing competing phase is likelier than usual.", "A partly filled 5f shell has several states in r²SCAN, and a calculation can end in one that is up to 0.1 eV per atom above the lowest, with another gap and another ranking of the magnetic orders. In our tests against measurement, r²SCAN bound trivalent americium too weakly, by about 0.8 eV for each Am atom, and tetravalent by 0.4. So it can make americium divalent where it really isn't.", "r²SCAN puts the filled 5f levels of americium too high and the empty ones too low, so the real gap may be much wider than r²SCAN's, as it was by 1.5 to 2 eV in our tests of three dioxides.", "The ground state's two gaps alone don't show whether spin–orbit coupling has inverted the bands.", "With spin–orbit coupling a gap in r²SCAN is usually too narrow, unless the bands are inverted, so it needn't be nearer the real one than the gap without.", "r²SCAN can choose the wrong magnetic order, or give one to a crystal that really has none."], "caution": "Some of these results are doubtful; see the notes after them.", "values": {"sites": {"Am": {"Vzz_1e21_V_per_m2": null}, "B1": {"Vzz_1e21_V_per_m2": 0.67, "asymmetry": 0.2, "Vzz_axis": "towards a neighbouring O", "isotope": "11B", "quadrupole_coupling_size_MHz": 0.653, "highest_NQR_line_MHz": 0.328}, "B2": {"Vzz_1e21_V_per_m2": -0.72, "asymmetry": 0.95, "Vzz_axis": "at 30° to its shortest bond (to O)", "isotope": "11B", "quadrupole_coupling_size_MHz": 0.706, "highest_NQR_line_MHz": 0.403}, "O1": {"Vzz_1e21_V_per_m2": 3.95, "asymmetry": 0.76, "isotope": "17O", "quadrupole_coupling_size_MHz": 2.45, "highest_NQR_line_MHz": 0.673}, "O2": {"Vzz_1e21_V_per_m2": 9.26, "asymmetry": 0.81, "isotope": "17O", "quadrupole_coupling_size_MHz": 5.73, "highest_NQR_line_MHz": 1.56}, "O3": {"Vzz_1e21_V_per_m2": 8.53, "asymmetry": 0.83, "isotope": "17O", "quadrupole_coupling_size_MHz": 5.28, "highest_NQR_line_MHz": 1.44}, "O4": {"Vzz_1e21_V_per_m2": -13.4, "asymmetry": 0.1, "isotope": "17O", "quadrupole_coupling_size_MHz": 8.29, "highest_NQR_line_MHz": 2.48}}}, "structure": {"cell": {"a": 15.791, "b": 4.232, "c": 7.263, "beta": 113.63}, "sites": [["Am", "4e", 0, 0.1501, 0.25], ["B", "8f", 0.1404, 0.3096, 0.9984], ["B", "8f", 0.1947, 0.2004, 0.7053], ["O", "8f", 0.0518, 0.2232, 1.0011], ["O", "8f", 0.1317, 0.1959, 0.8039], ["O", "8f", 0.1538, 0.3542, 0.5138], ["O", "8f", 0.2167, 0.1409, 0.1691]], "relaxed_in": "r²SCAN", "starting_structure": "a guess, made by putting other elements into another crystal's structure, with its cell estimated from like compounds, by learned potentials and a fit to DFT's volumes"}, "ground_state": {"method": "r²SCAN", "program": "dft", "energy_above_hull_meV_per_atom": 16, "magnetic_order": "ferromagnetic", "kind_of_order_is_decided_in_this_method": false}, "notes_on_the_results": {"notes": ["In 10²¹ V/m², Vzz comes out as +41.6 (asymmetry 0.96) at Am. That isn't given as a value, since the f shell may be partly filled, and this calculation can't be relied on for which of its orbitals are filled.", "By Löwdin's projections, B1's p orbital along the axis of Vzz holds 0.58 electrons, and the two across it 0.60 each on average; B2's p orbital along the axis of Vzz holds 0.60 electrons, and the two across it 0.56 each on average. These counts move charge from anions to cations, so they compare only between sites with like neighbours, and to about 0.03 electron. In our tests an imbalance of under 0.2 electron followed the gradient poorly.", "Where the asymmetry is near 1, Vzz's sign and axis say little.", "The remaining notes are on the crystal's structure and ground state.", "The ground state's moments on americium are the spins alone, without the orbital moments that spin–orbit coupling brings. The real moments on americium, and their order, may be quite different, or they may vanish.", "The magnetic order is undecided, since the lowest states are too close to rank with confidence.", "The gap depends on the order: in r²SCAN and on the same k-points, another state, with opposed spins and no net moment, has a gap that is 0.06 eV wider."]}, "run_times": {"this_property": ["r²SCAN single point with electric field gradients (26 atoms, 200 k-points, spin-polarised): 52 s on 16 vCPUs (Intel Xeon).", "r²SCAN single point (26 atoms, 200 k-points, spin-polarised): 62 s on 16 vCPUs (Intel Xeon).", "Together these used 30 vCPU-minutes."]}}